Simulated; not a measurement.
{"formula": "CaAg2SnS4", "space_group": "I-42m", "property": "Raman spectrum", "method": {"name": "harmonic modes at Γ, from force constants by displacements in r²SCAN+rVV10, and Born charges and Raman tensors by perturbation theory in r²SCAN, with Placzek's formula for a powder's areas at 532 nm and 300 K, off resonance", "program": "The DFT code, with our own scripts for the modes, their symmetries and their areas", "known_error": "In our tests on 40 insulators, half of 110 measured Raman lines were met within 1.4%, and nine in ten within 7%; the line of largest area was the one that is measured strongest in 8 of 10 crystals (whose spectra we took from memory), and no efficiency was set against a measured one."}, "notes": ["Strongest means of largest area. Widths aren't calculated, and a narrow line may stand taller.", "Only a few kinds of bond are examined in naming a mode's motion, so it may also stretch others.", "Wavevectors q are in the reciprocal axes of the conventional cell.", "The values leave out spin–orbit coupling.", "The remaining notes are on the crystal's structure and ground state.", "r²SCAN+rVV10 puts Cu's and Ag's filled d levels too high, so such a compound's gap is typically 0.6 to 1.1 eV too narrow, and can close."], "caution": "Some of these results are doubtful; see the notes after them.", "values": {"lines_allowed_by_symmetry": 14, "strongest_line_cm-1": 340, "strongest_line_percent_of_area": 49, "strongest_line_efficiency_1e-9_per_cm_per_sr": 3800, "total_efficiency_1e-9_per_cm_per_sr": 7700, "lines": [{"frequency_cm-1": 31, "symmetry": "B1", "area_percent_of_strongest": null, "kinetic_energy_and_motion": "Ag 95%"}, {"frequency_cm-1": 33, "symmetry": "E", "area_percent_of_strongest": null, "kinetic_energy_and_motion": "Ag 42%, S 28%, Ca 20%"}, {"frequency_cm-1": 63, "symmetry": "E", "area_percent_of_strongest": 4, "kinetic_energy_and_motion": "Ag 74%, Sn 16%"}, {"frequency_cm-1": 82, "symmetry": "B2", "area_percent_of_strongest": 4, "kinetic_energy_and_motion": "Ca 62%, S 19%"}, {"frequency_cm-1": 100, "symmetry": "B2", "area_percent_of_strongest": 3, "kinetic_energy_and_motion": "Ag 48%, Sn 37%"}, {"frequency_cm-1": 152, "symmetry": "E", "area_percent_of_strongest": 6, "kinetic_energy_and_motion": "Sn 27%, Ag 25%, S 25%"}, {"frequency_cm-1": 220, "symmetry": "A1", "area_percent_of_strongest": 28, "kinetic_energy_and_motion": "S 100%"}, {"frequency_cm-1": 223, "symmetry": "E", "area_percent_of_strongest": 38, "kinetic_energy_and_motion": "S 81%; stretches Ag–S"}, {"frequency_cm-1": 236, "symmetry": "B2", "area_percent_of_strongest": 4, "kinetic_energy_and_motion": "S 59%, Ca 28%"}, {"frequency_cm-1": 243, "symmetry": "E", "area_percent_of_strongest": 3, "kinetic_energy_and_motion": "S 51%, Ca 45%"}, {"frequency_cm-1": 254, "symmetry": "B1", "area_percent_of_strongest": 7, "kinetic_energy_and_motion": "S 95%; stretches Ag–S"}, {"frequency_cm-1": 340, "symmetry": "A1", "area_percent_of_strongest": 100, "kinetic_energy_and_motion": "S 100%; stretches Sn–S"}, {"frequency_cm-1": 341, "symmetry": "B2", "area_percent_of_strongest": 2, "kinetic_energy_and_motion": "S 82%, Sn 16%; stretches Sn–S"}, {"frequency_cm-1": 352, "symmetry": "E", "area_percent_of_strongest": 6, "kinetic_energy_and_motion": "S 81%, Sn 18%; stretches Sn–S"}], "optical_modes_by_where_symmetry_allows_them": {"Raman": "2A1 + 2B1", "Raman and infrared": "4B2 + 6E", "neither Raman nor infrared": "A2"}, "mean_electronic_permittivity": 5.69}, "structure": {"cell": {"a": 6.18, "c": 10.523}, "sites": [["Ag", "4d", 0, 0.5, 0.25], ["Ca", "2a", 0, 0, 0], ["Sn", "2b", 0, 0, 0.5], ["S", "8i", 0.2267, 0.2267, 0.3711]], "relaxed_in": "r²SCAN+rVV10", "starting_structure": "a calculated one, made by putting other elements into a structure from the Materials Project or the Crystallography Open Database and relaxing it with the learned potential PET-OMat"}, "ground_state": {"method": "r²SCAN+rVV10", "program": "dft", "energy_above_hull_meV_per_atom": 80, "magnetic_order": "none"}, "notes_on_the_results": {"notes": ["Its lines under 50 cm⁻¹ aren't counted among the strongest, in the shares or in the efficiencies. They lie close to the laser's own line, and their areas go nearly as the inverse square of an unsure frequency. As calculated, and in percent of the strongest line above 50 cm⁻¹, those areas are under 1 at 31 and 29 at 33 cm⁻¹.", "In the vibration at 340 cm⁻¹, with the largest move of an atom taken as 0.1 Å, the first-order changes of length include +0.10 Å for Sn–S (2.40 Å long), −0.03 Å for Ag–S (2.54 Å long) and −0.05 Å for Ca–S (2.75 Å long).", "With a least direct gap of only 1.43 eV in r²SCAN+rVV10, the Raman strengths are rough, and in our test a gap of 1.2 eV gave ZnO the wrong strongest line. They grow fast as a gap narrows, so any error in the gap shows in them, and a laser of 2.33 eV that is near the real gap, or above it, gives other strengths, by resonance.", "Polar modes are given at their transverse frequencies, with only the Raman area that is scattered within about 15 cm⁻¹ of those. Their longitudinal and oblique waves scatter at other frequencies, up to 376 cm⁻¹, and are left out of the lines, the total and the shares.", "Its harmonic spectrum, by frozen waves, has a mode of 27i cm⁻¹ at q = (1/2, 0, 1/2), so the crystal may distort at 0 K, and all of this is for the undistorted structure."]}, "run_times": {"this_property": ["r²SCAN+rVV10 finite-difference Γ-point phonons with their ground state (8 atoms, 5×5×5 k-mesh): 70 s on 16 vCPUs (Intel Xeon).", "r²SCAN DFPT permittivity and Born charges with their ground state (8 atoms, 5×5×5 k-mesh, further k-points of its own for the field's response): 24 s on 16 vCPUs (Intel Xeon).", "r²SCAN DFPT Raman tensors and χ⁽²⁾ with their ground state (8 atoms, 4×4×4 k-mesh, 6×6×6 k-mesh for the density and further k-points of its own for the field's response): 2.8 min on 16 vCPUs (AMD EPYC).", "Together these used 70 vCPU-minutes."]}}